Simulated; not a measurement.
{"formula": "C14H16N14Zn", "space_group": "C2/m", "property": "Seebeck coefficient against doping and temperature", "of": {"carriers": "electrons"}, "method": {"name": "Boltzmann equation at a constant relaxation time, on r²SCAN's bands with spin–orbit coupling and without rVV10", "program": "The DFT code and BoltzTraP2 26.3.1", "known_error": "In our only tests with gaps over 1 eV in r²SCAN, on three oxides and TiCoSb, whose gaps reach 2.2 eV, it fell short of all 14 measured coefficients, typically by a third."}, "notes": ["BoltzTraP2 interpolated the bands from 64 k-points that symmetry leaves distinct, and misses further points near the edges by about 1 meV.", "Each mass is that of one parabolic band with as many electrons and the same conductivity or Seebeck coefficient.", "The values without an axis are for grains of all orientations side by side. In so low a symmetry the axes are the conductivity's principal ones, which are found anew at each doping and temperature.", "While one sign of carrier conducts, the coefficient depends on how the relaxation time changes with energy, and not on its length. The second set of values has scattering in proportion to the density of states, which in doped crystals missed measurements by more, nearly always falling short, and sometimes had the wrong sign.", "The highest power factor is sought among the dopings of 10¹⁷ to 10²¹ per cm³ that give the coefficient the carriers' own sign, and leave the Fermi level within 0.5 eV of the gap.", "Doping only moves the Fermi level in the static crystal's bands, which is crude at 10²¹ per cm³. Phonon drag and polarons are left out, and whether the crystal can be so doped or so heated isn't calculated.", "The remaining notes are on the crystal's structure and ground state.", "r²SCAN makes azides too stable beside N₂. So an azide can seem stable though the real one would release energy by giving off N₂.", "The gap in r²SCAN+rVV10 is typically 20 to 30% too narrow, by our tests."], "values": {"net_doping_per_cm3": [1e+18, 1e+19, 1e+20, 1e+21], "seebeck_coefficient_microvolt_per_K": {"300 K": [-596, -398, -207, -51], "600 K": [-672, -474, -277, -93], "900 K": [-709, -511, -313, -119]}, "seebeck_coefficient_with_scattering_by_density_of_states_microvolt_per_K": {"300 K": [-541, -344, -158, -13], "600 K": [-623, -425, -229, -53], "900 K": [-667, -469, -272, -83]}, "seebeck_coefficient_by_axis_microvolt_per_K": {"best conducting": {"300 K": [-597, -399, -209, -63], "600 K": [-677, -479, -282, -95], "900 K": [-709, -510, -312, -112]}, "second": {"300 K": [-596, -398, -207, -43], "600 K": [-669, -471, -274, -89], "900 K": [-708, -509, -311, -119]}, "third": {"300 K": [-592, -394, -201, -30], "600 K": [-666, -468, -272, -101], "900 K": [-716, -518, -321, -139]}}, "conductivity_over_relaxation_time_1e18_per_ohm_m_s": {"300 K": [0.012, 0.12, 1.2, 8.6], "600 K": [0.0097, 0.096, 0.94, 7.1], "900 K": [0.0075, 0.074, 0.73, 5.7]}, "conductivity_over_relaxation_time_by_axis_1e18_per_ohm_m_s": {"best conducting": {"300 K": [0.016, 0.16, 1.6, 12], "600 K": [0.013, 0.13, 1.3, 10], "900 K": [0.01, 0.1, 1.0, 8.0]}, "second": {"300 K": [0.015, 0.15, 1.4, 10], "600 K": [0.012, 0.11, 1.1, 8.1], "900 K": [0.0088, 0.087, 0.85, 6.6]}, "third": {"300 K": [0.0059, 0.059, 0.58, 3.4], "600 K": [0.0044, 0.044, 0.42, 3.0], "900 K": [0.0034, 0.034, 0.33, 2.6]}}, "fermi_level_above_the_conduction_band_bottom_eV": {"300 K": [-0.12, -0.06, 0.01, 0.14], "600 K": [-0.29, -0.17, -0.05, 0.12], "900 K": [-0.49, -0.31, -0.13, 0.09]}, "conductivity_mass_in_electron_masses": {"300 K": [2.3, 2.3, 2.4, 3.3], "600 K": [2.9, 2.9, 3.0, 4.0], "900 K": [3.8, 3.8, 3.9, 4.9]}, "seebeck_mass_in_electron_masses": {"300 K": [2.2, 2.2, 2.2, 1.7], "600 K": [2.0, 2.0, 2.0, 1.7], "900 K": [1.8, 1.8, 1.7, 1.5]}, "highest_power_factor_over_relaxation_time_1e10_W_per_m_K2_s": {"300 K": 5.5, "600 K": 9.2, "900 K": 10}, "doping_at_that_power_factor_per_cm3": {"300 K": 2e+20, "600 K": 3e+20, "900 K": 4e+20}, "seebeck_coefficient_at_that_power_factor_microvolt_per_K": {"300 K": -157, "600 K": -179, "900 K": -189}, "gap_of_these_bands_eV": 3.79}, "structure": {"cell": {"a": 16.014, "b": 9.037, "c": 6.915, "beta": 109.72}, "sites": [["Zn", "2a", 0, 0, 0], ["C", "4i", 0.2841, 0, 0.9599], ["C", "8j", 0.0943, 0.192, 0.7516], ["C", "8j", 0.1243, 0.2786, 0.0586], ["C", "8j", 0.1466, 0.3131, 0.7639], ["N", "4i", 0.0783, 0, 0.3205], ["N", "4i", 0.1566, 0, 0.3883], ["N", "4i", 0.234, 0, 0.4602], ["N", "8j", 0.0812, 0.171, 0.9364], ["N", "8j", 0.1651, 0.3674, 0.9599], ["H", "4i", 0.2252, 0, 1.005], ["H", "4i", 0.265, 0, 0.7928], ["H", "8j", 0.0658, 0.1196, 0.6225], ["H", "8j", 0.1286, 0.2956, 0.2162], ["H", "8j", 0.174, 0.3641, 0.6572]], "relaxed_in": "r²SCAN+rVV10", "starting_structure": "a measured one from the Crystallography Open Database"}, "ground_state": {"method": "r²SCAN+rVV10", "program": "dft", "energy_above_hull_meV_per_atom": 251, "magnetic_order": "none"}, "notes_on_the_results": {"notes": ["The bands have a gap of 3.79 eV, against a gap of 3.80 eV without spin–orbit coupling.", "Within 0.3 eV of their bottom, the conduction bands have minima at Γ (one valley) and at the zone-boundary point k = (1, 0, 0) (one valley, 0.17 eV higher). Here k is in the reciprocal axes of the conventional cell. Valleys with a barrier of under 15 meV between them count as one."]}, "run_times": {"this_property": ["r²SCAN single point, 2 runs (45 atoms): 8 s (24 k-points) and 10 s (80 k-points) on 16 vCPUs (AMD EPYC).", "r²SCAN single point with band energies, 2 runs (45 atoms, 24 k-points): 9 s (bands at 15 k-points) and 13 s (bands at 65 k-points) on 16 vCPUs (AMD EPYC).", "r²SCAN+SOC single point with band energies, 2 runs (45 atoms, 24 k-points): 24 s (bands at 27 k-points) and 34 s (bands at 69 k-points) on 16 vCPUs.", "BoltzTraP2, band interpolation and Boltzmann transport (45 atoms, 15 bands, 64 irreducible k-points): 4 s on 4 vCPUs (AMD EPYC).", "BoltzTraP2, band interpolation and search for valleys (45 atoms, 15 bands, 64 irreducible k-points): 2 s on 4 vCPUs (AMD EPYC).", "Together these used 27 vCPU-minutes."]}}